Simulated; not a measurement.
{"formula": "Si3N4", "crystal": "β-Si3N4", "space_group": "P6_3/m", "property": "how much a point defect lowers the lattice thermal conductivity", "of": {"defect": "P on Si's site", "site": "6h (0.1754, 0.406, 0.25)", "charge": 1, "unpaired_electrons": 0, "guest's_distance_from_that_site_in_r²SCAN_Å": 0.02, "masses_amu": {"P": 31.0, "Si": 28.1}, "1e20_per_cm3_as_percent_of_the_atoms": 0.1}, "series": ["Defects on Si's site in β-Si3N4, at a charge of +1, as scatterers of heat", "P on Si's site in β-Si3N4, at each charge, as a scatterer of heat", "P on Si's site in different crystals, at a charge of +1, as a scatterer of heat"], "method": {"programs": "VASP 6.6.1 for the forces, phono3py 4.13 for three-phonon scattering and the Boltzmann equation, FourPhonon 1.3 for four-phonon scattering, and our own scripts for the sum over the three lowest branches, isotope scattering (by Tamura's formula), relaxations, force constants and T-matrix", "steps": ["The defect's spin and starting structure were taken from a separate search of ours in VASP, among several structures. By that search's energies in r²SCAN, set against HSE06's band edges, this is its stable charge for Fermi levels from 0 to 4.05 eV above the valence-band top, in a gap of 5.77 eV.", "It was relaxed in r²SCAN in supercells of 84 and 210 sites, and from r²SCAN's structure in HSE06 and in PBEsol in 84, each at that method's own lattice constants, in a uniform background charge. Its distances and stretching constants are given for the large supercell in r²SCAN, and for the small one in the other two.", "In each of those, force constants were calculated for the guest and its first neighbours, and for any far-moved or spin-bearing atoms and their neighbours, by moves of ±0.02 Å, with symmetry used for equivalent atoms. In r²SCAN's small supercell that was done for the nearest 17 atoms, out to about the second neighbours, and every method takes the outer ones' part from there. HSE06 and PBEsol take the change from the small supercell to the large one from r²SCAN. Further out, to about 9 Å, the change in the force constants comes from the defect's strain and the pure crystal's third-order constants.", "Each phonon's rate of scattering is the T-matrix's, which holds to all orders for one defect in an endless crystal (after Mingo and others, 2010). It's averaged over the defect's orientations, multiplied by the concentration, and added to the phonon's other rates. A rate that is given for a frequency is a weighted mean over the phonons within about 12% of it, each scaled to it as the fourth power (or within about 20% and as the square, for the pure crystal's). So near a sharp resonance it can be far from the rate at that very frequency. Mass and bonds interfere, so their separate parts don't add up to the whole. A resonance here is a frequency at which one scattering channel's phase shift rises through an odd multiple of π/2, where that channel scatters as strongly as it can. It may be sharp or very broad, and is counted only if the shift goes on by at least 0.1π before it falls back. The shifts are found with the crystal's spectrum smoothed over about 0.2% of its highest frequency, so a resonance that needs a sharper feature of that spectrum, such as a flat band's edge, isn't counted. In 200 tests on coarser grids of frequencies and wavevectors, 96% gave the same result within 3%. In the others the lowest resonance moved by up to 60%, or was found on only one grid.", "The pure crystal was relaxed in each method, at 0 K and with no thermal expansion. HSE06's was relaxed in r²SCAN with the hybrid's change in the forces and stress added, as found in a supercell of 84 atoms.", "Its harmonic force constants come from moving each atom by ±0.02 Å, in r²SCAN in a supercell of 210 atoms. HSE06's and PBEsol's are those, plus the method's own difference from r²SCAN in 84 atoms. Each supercell has one k-point, away from Γ, and a cutoff of 420 eV. The dipoles' long-range part has VASP's Born charges in PBEsol, and the electronic permittivity in r²SCAN from our DFT code. It's multiplied by 1.01 in HSE06 and 0.93 in PBEsol, as fitted to their distant force constants.", "Its third- and fourth-order constants were fitted to the forces in small, randomly shaken supercells, in r²SCAN and in PBEsol. HSE06 has no fit of its own. It takes r²SCAN's, with the third order multiplied by 1.01, the ratio of the two methods' cubic forces in one shaken supercell.", "The conductivity is the lattice's alone, with three-phonon, four-phonon and natural isotope scattering, and is a mean over directions unless one is named. Relaxation times were summed over a mesh of 1,701 wavevectors, except in the three lowest branches, which our own script summed over 6,000 distinct ones that crowd towards Γ. There the three- and four-phonon rates are interpolated, with the three-phonon ones near Γ calculated on meshes two and four times as fine. For longer waves than were calculated, both are taken to fall as the square of the frequency. What the full solution of the Boltzmann equation adds to the relaxation times' result was taken from a mesh of 275 wavevectors, and the tunnelling between branches was added."], "known_error": "This method missed our pass mark against measurements at 300 K. For 11 impurities that give few free carriers, r²SCAN's added thermal resistivity is typically off by a factor of 1.6, either way, where the mark was 1.5. The worst three are off by 2.5 to 3, and the conductivity itself typically by 22%. Of 21 pairs of their samples that differ clearly, 15 are in the right order. A twelfth impurity gave no result. It's much worse for dopants that give free carriers. For five in Si, 3C-SiC and GaN, the measured added resistivity is typically four times r²SCAN's, and can be far more, probably because the carriers' own scattering is left out. So these values aren't those of a crystal with that many free carriers. The change in the force constants is cut off beyond the nearest atoms, in every method alike. Against r²SCAN's own forces for a frozen sound wave, on ten dopants, that put the bonds' part of the scattering off by about 10% in the middle of the acoustic band, and by a typical factor of 1.5 (2.7 at worst) at the lowest frequencies tested, either way. Against published calculations of 12 defects, r²SCAN's added resistivity is within 40% for nine. For three shallow dopants it's about two to four times smaller than theirs, which we haven't explained."}, "results": {"r²SCAN": {"mean_conductivity_at_300_K_without_free_carriers_W_per_m_K": {"pure": 208, "1e17 per cm³": 208, "1e18 per cm³": 208, "1e19 per cm³": 206, "1e20 per cm³": 191, "1e21 per cm³": 132}, "defects_per_cm3_that_lower_it_by": {"a tenth": 1.3e+20, "half": "over 1e21"}, "with_1e20_defects_per_cm3": {"fall_at_300_K_percent": 8.0, "added_thermal_resistivity_at_300_K_m_K_per_kW": 0.42, "conductivity_at_300_K_with_part_of_the_scattering_W_per_m_K": {"the change of mass alone": 207, "the change of the bonds alone": 190}, "other_conductivities_W_per_m_K": {"across c, at 300 K": {"pure": 143, "with_defects": 134}, "along c, at 300 K": {"pure": 337, "with_defects": 306}, "at 200 K": {"pure": 395, "with_defects": 341}, "at 400 K": {"pure": 137, "with_defects": 130}, "at 600 K": {"pure": 80.8, "with_defects": 78.2}, "with boundaries that limit free paths to 20 nm, at 300 K": {"pure": 25.1, "with_defects": 24.0}, "with boundaries that limit free paths to 100 nm, at 300 K": {"pure": 66.8, "with_defects": 61.5}, "with boundaries that limit free paths to 1000 nm, at 300 K": {"pure": 143, "with_defects": 129}}, "below_which_half_of_the_heat_is_carried_by_relaxation_times_at_300_K": {"frequency_THz": {"pure": 5.0}, "free_path_nm": {"pure": 260}}, "mean_scattering_rates_of_phonons_at_300_K_per_ns": {"2 THz": {"by_the_defects": 0.031, "by_their_mass_alone": 0.0014, "by_their_bonds_alone": 0.031, "in_the_pure_crystal": 5.8}, "3 THz": {"by_the_defects": 0.36, "by_their_mass_alone": 0.0095, "by_their_bonds_alone": 0.38, "in_the_pure_crystal": 13}, "4 THz": {"by_the_defects": 0.59, "by_their_mass_alone": 0.024, "by_their_bonds_alone": 0.64, "in_the_pure_crystal": 17}, "6 THz": {"by_the_defects": 3.2, "by_their_mass_alone": 0.18, "by_their_bonds_alone": 3.5, "in_the_pure_crystal": 37}, "8 THz": {"by_the_defects": 11, "by_their_mass_alone": 0.63, "by_their_bonds_alone": 12, "in_the_pure_crystal": 52}, "12 THz": {"by_the_defects": 23, "by_their_mass_alone": 0.78, "by_their_bonds_alone": 24, "in_the_pure_crystal": 86}}}, "lowest_resonance": "none up to 14 THz, below which over 90% of the pure crystal's heat is carried", "the_guest's_neighbours": [{"to": "4 N", "distance_Å": 1.66, "stretching_constant_eV_per_Å2": 17.5}], "Si's_neighbours_in_the_pure_crystal": [{"to": "4 N", "distance_Å": 1.73, "stretching_constant_eV_per_Å2": 15.8}], "principal_stiffnesses_against_moving_that_atom_alone_eV_per_Å2": {"P": [41.9, 45.7, 47.3], "Si in the pure crystal": [33.6, 36.5, 38.8]}}, "HSE06": {"mean_conductivity_at_300_K_without_free_carriers_W_per_m_K": {"pure": 207, "1e17 per cm³": 207, "1e18 per cm³": 207, "1e19 per cm³": 205, "1e20 per cm³": 190, "1e21 per cm³": 129}, "defects_per_cm3_that_lower_it_by": {"a tenth": 1.2e+20, "half": "over 1e21"}, "with_1e20_defects_per_cm3": {"fall_at_300_K_percent": 8.4, "added_thermal_resistivity_at_300_K_m_K_per_kW": 0.44, "conductivity_at_300_K_with_part_of_the_scattering_W_per_m_K": {"the change of mass alone": 206, "the change of the bonds alone": 188}, "other_conductivities_W_per_m_K": {"across c, at 300 K": {"pure": 143, "with_defects": 134}, "along c, at 300 K": {"pure": 336, "with_defects": 302}, "at 200 K": {"pure": 391, "with_defects": 335}, "at 400 K": {"pure": 137, "with_defects": 129}, "at 600 K": {"pure": 81.0, "with_defects": 78.2}, "with boundaries that limit free paths to 20 nm, at 300 K": {"pure": 25.3, "with_defects": 24.1}, "with boundaries that limit free paths to 100 nm, at 300 K": {"pure": 67.2, "with_defects": 61.7}, "with boundaries that limit free paths to 1000 nm, at 300 K": {"pure": 143, "with_defects": 129}}, "below_which_half_of_the_heat_is_carried_by_relaxation_times_at_300_K": {"frequency_THz": {"pure": 5.0}, "free_path_nm": {"pure": 260}}, "mean_scattering_rates_of_phonons_at_300_K_per_ns": {"2 THz": {"by_the_defects": 0.032, "by_their_mass_alone": 0.0014, "by_their_bonds_alone": 0.032, "in_the_pure_crystal": 6.0}, "3 THz": {"by_the_defects": 0.37, "by_their_mass_alone": 0.0095, "by_their_bonds_alone": 0.4, "in_the_pure_crystal": 13}, "4 THz": {"by_the_defects": 0.62, "by_their_mass_alone": 0.024, "by_their_bonds_alone": 0.67, "in_the_pure_crystal": 17}, "6 THz": {"by_the_defects": 3.4, "by_their_mass_alone": 0.18, "by_their_bonds_alone": 3.8, "in_the_pure_crystal": 37}, "8 THz": {"by_the_defects": 12, "by_their_mass_alone": 0.63, "by_their_bonds_alone": 13, "in_the_pure_crystal": 53}, "12 THz": {"by_the_defects": 25, "by_their_mass_alone": 0.77, "by_their_bonds_alone": 26, "in_the_pure_crystal": 86}}}, "lowest_resonance": "none up to 14 THz, below which over 90% of the pure crystal's heat is carried", "the_guest's_neighbours": [{"to": "4 N", "distance_Å": 1.65, "stretching_constant_eV_per_Å2": 18.3}], "Si's_neighbours_in_the_pure_crystal": [{"to": "4 N", "distance_Å": 1.73, "stretching_constant_eV_per_Å2": 16.1}], "principal_stiffnesses_against_moving_that_atom_alone_eV_per_Å2": {"P": [43.3, 47.1, 48.7], "Si in the pure crystal": [33.9, 37.0, 39.3]}}, "PBEsol": {"mean_conductivity_at_300_K_without_free_carriers_W_per_m_K": {"pure": 165, "1e17 per cm³": 165, "1e18 per cm³": 165, "1e19 per cm³": 163, "1e20 per cm³": 152, "1e21 per cm³": 104}, "defects_per_cm3_that_lower_it_by": {"a tenth": 1.3e+20, "half": "over 1e21"}, "with_1e20_defects_per_cm3": {"fall_at_300_K_percent": 7.9, "added_thermal_resistivity_at_300_K_m_K_per_kW": 0.52, "conductivity_at_300_K_with_part_of_the_scattering_W_per_m_K": {"the change of mass alone": 164, "the change of the bonds alone": 151}, "other_conductivities_W_per_m_K": {"across c, at 300 K": {"pure": 113, "with_defects": 106}, "along c, at 300 K": {"pure": 267, "with_defects": 242}, "at 200 K": {"pure": 306, "with_defects": 264}, "at 400 K": {"pure": 110, "with_defects": 104}, "at 600 K": {"pure": 65.5, "with_defects": 63.4}, "with boundaries that limit free paths to 20 nm, at 300 K": {"pure": 23.3, "with_defects": 22.2}, "with boundaries that limit free paths to 100 nm, at 300 K": {"pure": 59.0, "with_defects": 54.4}, "with boundaries that limit free paths to 1000 nm, at 300 K": {"pure": 118, "with_defects": 108}}, "below_which_half_of_the_heat_is_carried_by_relaxation_times_at_300_K": {"frequency_THz": {"pure": 4.9}, "free_path_nm": {"pure": 210}}, "mean_scattering_rates_of_phonons_at_300_K_per_ns": {"2 THz": {"by_the_defects": 0.049, "by_their_mass_alone": 0.0017, "by_their_bonds_alone": 0.049, "in_the_pure_crystal": 7.8}, "3 THz": {"by_the_defects": 0.45, "by_their_mass_alone": 0.011, "by_their_bonds_alone": 0.47, "in_the_pure_crystal": 17}, "4 THz": {"by_the_defects": 0.7, "by_their_mass_alone": 0.026, "by_their_bonds_alone": 0.76, "in_the_pure_crystal": 21}, "6 THz": {"by_the_defects": 4.3, "by_their_mass_alone": 0.21, "by_their_bonds_alone": 4.8, "in_the_pure_crystal": 45}, "8 THz": {"by_the_defects": 14, "by_their_mass_alone": 0.62, "by_their_bonds_alone": 16, "in_the_pure_crystal": 66}, "12 THz": {"by_the_defects": 24, "by_their_mass_alone": 0.85, "by_their_bonds_alone": 26, "in_the_pure_crystal": 110}}}, "lowest_resonance": "none up to 13 THz, below which over 90% of the pure crystal's heat is carried", "the_guest's_neighbours": [{"to": "4 N", "distance_Å": 1.66, "stretching_constant_eV_per_Å2": 17.4}], "Si's_neighbours_in_the_pure_crystal": [{"to": "4 N", "distance_Å": 1.74, "stretching_constant_eV_per_Å2": 15.6}], "principal_stiffnesses_against_moving_that_atom_alone_eV_per_Å2": {"P": [39.9, 44.0, 45.4], "Si in the pure crystal": [31.8, 35.1, 37.2]}}}, "agreement": "At 300 K, 1e20 of these defects per cm³ lower the mean conductivity by 8% in r²SCAN, 8.4% in HSE06 and 7.9% in PBEsol. So the methods roughly agree on the added resistivity, whose largest value is 1.25 times the smallest. Beside that of the Si that it replaces, the guest's mean stiffness is 24% higher in r²SCAN, 26% higher in HSE06 and 24% higher in PBEsol. In every method the change of the bonds alone scatters more than that of mass. None of them has a resonance in the range that was searched.", "structure": {"host": {"cell_in_Å": {"r²SCAN": {"a": 7.605, "c": 2.906}, "HSE06": {"a": 7.598, "c": 2.902}, "PBEsol": {"a": 7.626, "c": 2.911}}, "sites_in_r²SCAN": [["Si", "6h", 0.1754, 0.406, 0.25], ["N", "2c", 0.3333, 0.6667, 0.25], ["N", "6h", 0.3303, 0.299, 0.25]], "starting_structure": "a measured one from the Crystallography Open Database"}, "the_guest's_place_in_r²SCAN_as_fractions_of_the_cell": [0.177, 0.406, 0.25], "nearby_atoms_in_r²SCAN_in_Å_from_the_guest_with_x_along_a_and_y_in_the_plane_of_a_and_b": [["P", 0.0, 0.0, 0.0], ["N", 0.19, 1.64, 0.0], ["N", 1.51, -0.68, 0.0], ["N", -0.78, -0.48, 1.38], ["N", -0.78, -0.48, -1.38], ["Si", 0.0, 0.02, -2.91], ["Si", 0.0, 0.02, 2.91], ["Si", 1.81, 2.38, 0.0], ["Si", -1.21, 2.75, 0.0], ["Si", 2.4, -1.15, 1.47], ["Si", 2.4, -1.15, -1.47], ["Si", -2.23, -1.53, 1.44], ["Si", -2.23, -1.53, -1.44], ["N", -2.59, 1.73, 0.0], ["N", -2.19, -2.48, 0.0], ["N", 0.2, 1.72, -2.89], ["N", 1.56, -0.71, -2.91], ["N", 0.2, 1.72, 2.89], ["N", 1.56, -0.71, 2.91]]}, "notes": {"on all the methods": ["These values are for this defect alone, spread at random, with no clusters or precipitates. The higher concentrations may be far more than the crystal can dissolve.", "A charged defect comes with free carriers or with other defects that balance its charge, and their own scattering is left out, as is any heat that carriers conduct. For a shallow dopant, the free carriers can scatter more than the dopant does.", "The charge's pull on the ions is included only within the supercell. In 16 tests in r²SCAN, carrying it on to 11 Å by Coulomb's law typically raised the added resistivity by about 10% (from −4 to +21%), so it's probably a little low here, unless other charges screen that pull. The rates at the lowest frequencies typically rose by half, and at most nearly threefold, while some others fell. In 56 more tests it moved the lowest resonance by over 10% in about a tenth, and at most by a factor of two.", "Spin–orbit coupling is left out.", "In r²SCAN, the added resistivity at 1e20 per cm³ changes by 0.72% without the finest mesh of wavevectors, by relaxation times, and by 6% if the second neighbours' own force constants come from the strain alone.", "Our conductivity of pure β-Si3N4 is about twice the measured one in r²SCAN and HSE06, and 1.5 times in PBEsol. Li and others (1999) found 69 W/(m K) across c and 180 along it, in single grains of a ceramic, and Tatsumi, Togo and Tanaka (arXiv:1612.08480), who quote that, calculated nearly the same. We haven't explained the gap, though fresh force constants in PBEsol gave our own value again within 5%. So our conductivities, and the shares by which defects lower them, may be much too high.", "The pure crystal's own force constants and scattering rates were calculated once beforehand, in 600 core-hours, which the runs below leave out.", "VASP prints its BRMIX warning once in a charged cell's first, rough run, since that starts from neutral atoms' density. That one is harmless."]}, "run_times": ["r²SCAN relaxation in VASP (84 atoms): 174 s on 16 vCPUs (Intel Xeon).", "r²SCAN force constants in VASP, 2 runs (84 atoms): 1,209 to 1,342 s each on 16 vCPUs (AMD EPYC, Intel Xeon).", "the change in the force constants, and the supercell's stability, 4 runs: 1 to 3 s each on 4 vCPUs (AMD EPYC, Intel Xeon).", "r²SCAN relaxation in VASP (210 atoms): 831 s on 32 vCPUs (AMD EPYC).", "r²SCAN force constants in VASP, 4 runs (210 atoms): 744 to 1,079 s each on 32 vCPUs (AMD EPYC, Intel Xeon).", "the T-matrix, and the Boltzmann equation in phono3py, 3 runs: 139 to 202 s each on 16 vCPUs (AMD EPYC, Intel Xeon).", "the scattering's phase shifts, for any resonances, 3 runs: 68 to 70 s each on 16 vCPUs (Intel Xeon).", "HSE06 relaxation in VASP (84 atoms): 310 s on 16 vCPUs (AMD EPYC).", "HSE06 force constants in VASP, 2 runs (84 atoms): 1,327 to 2,662 s each on 16 vCPUs (AMD EPYC, Intel Xeon).", "PBEsol relaxation in VASP (84 atoms): 67 s on 16 vCPUs (AMD EPYC).", "PBEsol force constants in VASP (84 atoms): 809 s on 16 vCPUs (AMD EPYC)."]}